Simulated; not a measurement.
{"step": "H2* → 2 H*", "covered_by": "dmpd*, 3 in the cell, or 1.9 a nm²", "abbreviations": {"dmpd": "2,4-dimethylpentadienyl, C7H11"}, "face": "Ru(0001)", "about": "Part of a network of reactions for the thermal atomic layer deposition of Ru on itself. The slab was cut from the crystal at rev-vdW-DF2's lattice (a = 2.711, c = 4.276 Å), and is 6.4 Å thick, with its lowest 50% of atoms held. In rev-vdW-DF2's tests of this slab with Cl, CO and an adatom, a finer k-mesh than the energies' moved an energy of adsorption by up to 0.01 eV (0.5%), a wider cell (where the site was the same) by 0.01 eV (0.6%), and more held layers by 0.07 eV (3.3%), where the percentages are of those energies' mean size.", "method": "Plane-wave PAW DFT in our DFT code. rev-vdW-DF2 made the structures and vibrations, from starts that learned potentials proposed, and r²SCAN+rVV10, optB88-vdW and RPBE are single points on those structures. optB88-vdW is close kin to rev-vdW-DF2, so their agreement shows little. RPBE has no dispersion, so it binds large fragments too weakly, to the slab and to each other. A star marks what is adsorbed. Energies are electronic, with no zero-point energy unless they say so. PET-MAD ran with D3 dispersion. The slab is Ru100, with its lowest 50 atoms held, in a cell of 1.59 nm² by 25 Å, with a dipole correction. Its k-mesh is 2×2 shifted for structures and 3×3 shifted for energies, which are extrapolated from a Gaussian smearing of 0.2 eV. Each energy had a search for lower electronic states. rev-vdW-DF2's also tested for a magnet, and the other methods have spin only where it found one. In a bond or a structure the slab's atoms are marked (s) and the layer's (l), and z is from the slab's highest atom under the layer alone. Atoms count as bonded within 1.22 times the sum of their covalent radii plus 0.1 Å, and hollows of different stacking aren't told apart. Wavenumbers are with the slab held still, so by the reduced mass the stretch of a bond to one of its atoms is too low, by up to about half where that atom is much the lighter. The layer is held still too, so the stretch of a heavy atom's bond to one of its light atoms can be several times too low. The layer's copies are spectators, and whatever the equation names is added to them. Every structure has that same count, which stay whole on the slab but are arranged anew, and its energy is taken against the layer alone, as its own search arranged it, which needn't be the lowest way. What is added can squeeze the spectators into the rest of a small cell, which can cost more than on a wide face at this coverage. Only a metal atom that is added, bare or in a complex, may bond to spectators, and not if one of its ligands is their like. Any other bond to one counts as another species, and so as another step. Whether such a layer would form, or last at a process's temperature, isn't tested here. Each reactant and product is at its lowest found, in a cell of its own with the whole layer. But H2* was sought by landing the free molecule, so a lower form may lie behind a barrier. A path may pass through such a form, and the values still count from the given one.", "the_layer_alone_in_rev-vdW-DF2": {"copies_by_their_bonds": {"C to 1 Ru (×3); C to 2 Ru (×2); H to 1 Ru (×2)": 2, "C to 1 Ru (×3); C to 2 Ru; C to 3 Ru; H to 1 Ru": 1}}, "search": "The learned potential PET-MAD began 18 scans and 40 guesses with the bonds half made, tried tops in 64 further arrangements of the spectators, and refined the lowest. DFT tried 3 of its lowest paths, and a lower one may exist. Moves between sites, of the spectators too, are taken to be faster than the step.", "known_errors": ["Against 15 barriers of small molecules on Ru, Rh, Ir and NiAl, derived from measurements (three are those of functionals that match molecular beams, one of them RPBE), the mean absolute error was 0.41 eV (46% of the mean size) in rev-vdW-DF2, 0.50 (55%) in r²SCAN+rVV10, 0.35 (39%) in optB88-vdW and 0.16 (18%) in RPBE. On average rev-vdW-DF2 put the 7 from the gas 0.56 eV (77%) too low, the 5 splittings on the surface 0.29 eV (31%) too low and the 3 recombinations 0.28 eV (22%) too high. In rev-vdW-DF2, 29 differences between them of over 0.2 eV (0.87 on average) were 58% off, and 86% had the right sign. So rev-vdW-DF2 missed our pass mark (0.2 eV and 25%, with differences under 50% off and 85% right in sign). RPBE met it. Trends between faces are barely tested. No measured case had a halogen, a precursor or a large ligand, or was on Mo or a silicide.", "That check is of clean faces. Among spectators only two values were checked, water's binding among O on Ru and CO's barrier to burning among O on Rh (with 0.44 of a layer, against the measured 0.5), and the mean absolute error was 0.18 eV (20% of the mean size) in rev-vdW-DF2, 0.33 (37%) in r²SCAN+rVV10, 0.18 (21%) in optB88-vdW and 0.27 (30%) in RPBE. These are too few for a pass.", "A lower arrangement may exist. A fragment that is no step's reactant has seldom had such a start.", "Of 161 random states and tops on covered faces, a search twice as long from another seed found one lower by over 0.1 eV for 29 (18%), by 1.12 eV at most, and only a higher one for 25. It found one for 1 of the 2 that had none.", "In 14 random cases with no spin in the narrower cells, VASP's r²SCAN+rVV10 gave the saddles' heights over their two ends within 0.008 eV of this program's on average (1.0% of their mean size), and 0.04 eV at worst."], "outcome": "The top is a saddle that was converged on DFT's forces, with a negative curvature along its mode. DFT relaxations from its two sides gave the structures before and after it. Those could stop at 0.05 eV/Å, so either may be a shelf and no true minimum.", "top_above_the_reactants_eV": {"covered": {"rev-vdW-DF2": 0.0, "r²SCAN+rVV10": 0.0, "optB88-vdW": 0.01, "RPBE": 0.01, "range": "0.01 eV, of values near zero (0.01 eV without RPBE)"}, "clean": {"rev-vdW-DF2": 0.04, "r²SCAN+rVV10": 0.02, "optB88-vdW": 0.05, "RPBE": 0.04}}, "top_above_the_free_molecule_eV": {"covered": {"rev-vdW-DF2": -0.22, "r²SCAN+rVV10": -0.33, "optB88-vdW": -0.17, "RPBE": 0.03, "range": "0.36 eV, 192% of their mean size (0.16 eV without RPBE)", "signs": "too near zero to tell"}, "clean": {"rev-vdW-DF2": -0.49, "r²SCAN+rVV10": -0.67, "optB88-vdW": -0.39, "RPBE": -0.25}}, "top_above_the_products_eV": {"covered": {"rev-vdW-DF2": 0.72, "r²SCAN+rVV10": 0.79, "optB88-vdW": 0.67, "RPBE": 0.65, "range": "0.14 eV, 20% of their mean size (0.12 eV without RPBE)"}, "clean": {"rev-vdW-DF2": 0.75, "r²SCAN+rVV10": 0.79, "optB88-vdW": 0.72, "RPBE": 0.7}}, "reaction_energy_eV": {"covered": {"rev-vdW-DF2": -0.72, "r²SCAN+rVV10": -0.79, "optB88-vdW": -0.66, "RPBE": -0.65, "range": "0.14 eV, 20% of their mean size (0.13 eV without RPBE)", "signs": "agree"}, "clean": {"rev-vdW-DF2": -0.71, "r²SCAN+rVV10": -0.77, "optB88-vdW": -0.67, "RPBE": -0.66}}, "rise_of_the_top_from_the_clean_face_eV": {"rev-vdW-DF2": 0.27, "r²SCAN+rVV10": 0.34, "optB88-vdW": 0.22, "RPBE": 0.28, "range": "0.12 eV, 43% of their mean size (0.12 eV without RPBE)", "signs": "agree"}, "entrance": "PET-MAD pressed the molecule through the layer onto the slab and lifted it off in several ways, and DFT relaxed only the highest point of the lowest one or two, with the height of its centre held and springs that keep its bonds from stretching far, which can raise it. A point whose layer then moved by over 0.8 Å is passed over, so the easiest way in may be lower. It lay 5.9 Å from the slab, and at 0.13 eV against the free molecule in rev-vdW-DF2. It was still 1.5 Å above the layer there, so that energy probably comes from bending the molecule or rearranging the layer, which weren't told apart. It may be a real cost of getting ready to bind, or may be the search's.", "rates": {"about": "By transition-state theory, at kT/h over the highest in free energy of the top and the two sides, with no tunnelling, diffusion or count of equivalent paths. Where two fragments meet, a constant is per site, and is to be multiplied by both coverages. The adsorbate's atoms vibrate harmonically on a rigid slab, with imaginary modes and those under 50 cm⁻¹ raised to that, which understates the entropy of what is loosely bound. They leave out the layer's own vibrations and the entropy of its arrangements.", "°C": [200, 300, 400], "forward": "In every method its free energy only falls, so it's at the theory's ceiling of kT/h, about 1e13 per s.", "backward": {"rev-vdW-DF2_zero_point_change_to_the_top_eV": -0.05, "rev-vdW-DF2_prefactor_over_the_top_at_300_°C_per_s": "4.7e+13", "log10_rate_constant_per_s": {"rev-vdW-DF2": [5.9, 7.4, 8.5], "r²SCAN+rVV10": [5.1, 6.8, 7.9], "optB88-vdW": [6.5, 7.9, 8.9], "RPBE": [6.7, 8.0, 9.0], "range": [1.6, 1.2, 1.1], "range_without_RPBE": [1.4, 1.1, 1.0]}}, "from_the_gas": {"about": "Of an ideal gas that is trapped at every collision, and then either leaves or takes this step, on 15 sites a nm². It assumes a free way to where the path begins, which may be a ready hole in the layer, so the real chance may be orders of magnitude lower.", "collisions_per_site_and_s_at_10_Pa": [57000.0, 52000.0, 48000.0], "log10_chance_per_collision_if_the_way_in_is_free": {"rev-vdW-DF2": [-0.1, -0.2, -0.2], "r²SCAN+rVV10": [0.0, 0.0, 0.0], "optB88-vdW": [-0.2, -0.3, -0.4], "RPBE": [-2.0, -1.8, -1.7], "range": [2.0, 1.8, 1.7], "range_without_RPBE": [0.2, 0.3, 0.4]}}}, "in_rev-vdW-DF2": {"apart": {"H2*": "H to 1 Ru (×2)", "H*": "H to 3 Ru"}, "along_the_path": {"before": {"eV_against_the_top_on_the_structures_mesh": 0.0, "parting_H1–H2_Å": 0.96, "bonded": "H to 1 Ru (×2)"}, "top": {"eV_against_the_top_on_the_structures_mesh": 0.0, "parting_H1–H2_Å": 1.08, "bonded": "H to 1 Ru (×2)"}, "after": {"eV_against_the_top_on_the_structures_mesh": -0.69, "parting_H1–H2_Å": 2.73, "bonded": "H to 3 Ru (×2)"}}, "at_the_top": {"bonds_to_the_slab_Å": {"H1–Ru(s)": [1.68], "H2–Ru(s)": [1.67]}, "bader_charge_e": -0.14, "bader_charges_e": {"H1": -0.08, "H2": -0.06}, "work_function_eV": {"the_layer_alone": 3.51, "with_it": 3.54}, "wavenumbers_cm-1": "534i 191 317 363 1854 1900", "to_the_nearest_spectators_Å": ["H2–H(l) 2.21", "H2–H(l) 2.59", "H1–H(l) 3.02"], "structure_Å": "H1 0.00 0.00 1.53; H2 -0.77 0.75 1.45; Ru(s) -0.20 0.44 -0.08; H(l) -0.66 2.19 3.12; H(l) -3.31 0.35 1.79; H(l) 1.70 -2.20 2.71"}}, "notes": ["Some of the clean face's values are from a cell of another width."], "doubts": ["Some of these results are doubtful; see the notes after them."], "notes_on_the_results": {"doubts": ["In rev-vdW-DF2 2 of 5 starts of H2* didn't stay as they were. The lowest of those became 2 H*, 0.72 eV below the given state, which may be short-lived.", "On PET-MAD 9 of 40 starts of H2* on the clean face broke up, so it may split as it lands. Its state is only the lowest that stayed whole."]}, "run_times": ["a search for a fragment's layers with the learned potential PET-MAD (244 atoms): 5,777 s on 16 vCPUs (AMD EPYC).", "anneals by molecular dynamics, and relaxations with a learned potential, and not DFT (154 atoms): 63 s on one shared H100.", "relaxations with a learned potential, and not DFT (154 atoms): 2 s on one shared H100.", "rev-vdW-DF2 relaxation of a slab in our DFT code, 4 runs (154 atoms): 241 to 295 s each on 16 vCPUs (AMD EPYC).", "rev-vdW-DF2 single point on a slab in our DFT code, with a search for lower electronic states, 4 runs (154 to 156 atoms): 87 to 3,374 s each on 16 vCPUs (AMD EPYC, Intel Xeon).", "a search for a fragment's poses with the learned potential PET-MAD (102 atoms): 235 s on 16 vCPUs (AMD EPYC).", "a search for a step's saddles with the learned potential PET-MAD, 2 runs (102 to 156 atoms): 951 to 1,188 s each on 16 vCPUs (AMD EPYC).", "a search for a fragment's poses among spectators with the learned potential PET-MAD (156 atoms): 1,056 s on 16 vCPUs (Intel Xeon).", "rev-vdW-DF2 search for a saddle and its ends in our DFT code, with the learned potential PET-MAD choosing the steps (156 atoms): 6,165 s on 16 vCPUs (Intel Xeon).", "r²SCAN+rVV10 single point on a slab in our DFT code, with a search for lower electronic states, 2 runs (154 to 156 atoms): 370 to 451 s each on 16 vCPUs (AMD EPYC).", "optB88-vdW single point on a slab in our DFT code, with a search for lower electronic states, 2 runs (154 to 156 atoms): 133 to 227 s each on 16 vCPUs (AMD EPYC).", "RPBE single point on a slab in our DFT code, with a search for lower electronic states, 2 runs (154 to 156 atoms): 101 to 352 s each on 16 vCPUs (AMD EPYC, Intel Xeon).", "rev-vdW-DF2 force constants of an adsorbate by finite differences in our DFT code (156 atoms): 849 s on 16 vCPUs (Intel Xeon)."]}